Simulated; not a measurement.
{"formula": "Ba2Sr4Bi3F2", "space_group": "I4/mmm", "property": "magnetic ground state among collinear orders", "method": {"name": "r²SCAN+rVV10", "program": "dft", "known_error": "On metals with no moment on V to Ni or in an f shell in our tests, it told rightly whether a magnet has a net moment or is an antiferromagnet in 4 of 7, gave moments to 7 of 18 that have no magnetic order, and made weak magnets' moments several times too large. Its competing phases and elements may have used any of our builds. Put on one zero, their energies agreed within 0.13 meV per atom in nine of ten, but about one magnetic run in fifty ended in another state."}, "notes": ["The moments are spins alone, and a site's is that within a sphere whose radius is about 0.4 of its atom's shortest bond.", "The values with spin–orbit coupling rest on a further run, with no atom moved and the spins started along c. All the others leave it out.", "The polarisation is averaged over about 0.1 eV."], "caution": "Some of these results are doubtful; see the notes after them.", "structure": {"cell": {"a": 5.139, "c": 27.444}, "sites": [["Ba", "4e", 0, 0, 0.299], ["Sr", "8g", 0, 0.5, 0.0809], ["Bi", "2a", 0, 0, 0], ["Bi", "4e", 0, 0, 0.1674], ["F", "4e", 0, 0, 0.4094]], "relaxed_in": "r²SCAN+rVV10", "starting_structure": "a calculated one from the Alexandria database"}, "values": {"magnetic_order": "ferromagnetic", "kind_of_order_is_decided_in_this_method": false, "net_moment_μB_per_formula_unit": 0.65, "magnetisation_T": 0.021, "site_moments_μB": {"Ba": 0.06}, "spin_polarisation_at_fermi_level_percent": 62, "with_spin_orbit": {"net_spin_moment_μB_per_formula_unit": 0.79}, "without_it_on_the_same_k_points": {"net_spin_moment_μB_per_formula_unit": 0.79}, "list_of_orders": [{"order": "parallel spins", "energy_meV_per_magnetic_atom": 0}, {"order": "no moments", "energy_meV_per_magnetic_atom": 13.5}]}, "ground_state": {"method": "r²SCAN+rVV10", "program": "dft", "energy_above_hull_meV_per_atom": 62}, "notes_on_the_results": {"notes": ["By their coarse meshes of k-points, the list's energies can be several meV off.", "The magnetic order is undecided, since no order with opposed spins was tried. The values are for parallel spins. DFT often gives a metal weak moments that the real one lacks, so this one's may not be real.", "This is the lowest state found from two collinear starts. The list's distances and energies, per Ba, are from rougher runs with fewer k-points, on the structure relaxed from parallel spins. With the two compared states relaxed and with the full k-points, the best other state lies 3.5 meV per Ba higher. Most of the moment lies outside the spheres of the atoms that count as magnetic, so these energies aren't couplings between those atoms' spins."]}}